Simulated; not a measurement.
{"formula": "Pb2ZrTiO6", "space_group": "R3m", "property": "relaxed structure and formation energy", "method": {"name": "r²SCAN", "program": "dft", "known_error": "On oxides and halides in our tests, it missed measured formation enthalpies by 0.07 eV per atom and volumes by 1% on average. Its competing phases and elements may have used one too. Put on one zero, their energies agreed within 0.13 meV per atom in nine of ten, but about one magnetic run in fifty ended in another state."}, "notes": ["A learned potential took the relaxation's first steps, and DFT finished it. No distortion of lower symmetry was looked for, except any that an order of spins or orbitals brings, so the crystal may be unstable against one.", "The values with spin–orbit coupling rest on a further run, with no atom moved. All the others leave it out. In our tests on four compounds of Pb, formation energies lay 0.12 eV per atom below measured enthalpies on average without the coupling, and 0.03 below with it.", "The hull is built from a list of measured and predicted phases of these elements, in the same method. Most of those were relaxed by a learned potential and then loosely by DFT, which in a few left the potential's cell as it was.", "In our tests the cohesive energies of 22 transition metals missed by 0.4 eV per atom on average, and a compound carries its elements' errors in proportion.", "Without spin–orbit coupling, which lowers free atoms of Tl, Pb, Bi and Po, the cohesive energy is too high.", "A label such as Pb1 counts that element's sites, in the structure's order.", "The formation energy is relative to fcc Pb, ω-Zr (lower in r²SCAN than its usual form), ω-Ti (lower in r²SCAN than its usual form) and O₂ molecules.", "The relaxed crystal is itself among the listed phases, one from the Materials Project.", "In a wide-gap oxide of Ti, V, Nb, Ta, Mo or W, the gap in r²SCAN is typically 0 to 15% below the measured edge of absorption, by our tests."], "structure": {"cell": {"a": 5.735, "c": 14.245}, "sites": [["Pb", "3a", 0, 0, 0], ["Pb", "3a", 0, 0, 0.4975], ["Zr", "3a", 0, 0, 0.7296], ["Ti", "3a", 0, 0, 0.2297], ["O", "9b", 0.1667, 0.8333, 0.2936], ["O", "9b", 0.1768, 0.8232, 0.7987]], "relaxed_in": "r²SCAN", "before_relaxation": {"source": "a calculated one from the Materials Project", "space_group": "R3m", "cell": {"a": 5.797, "c": 14.453}, "sites": [["Pb", "3a", 0, 0, 0], ["Pb", "3a", 0, 0, 0.497], ["Zr", "3a", 0, 0, 0.7289], ["Ti", "3a", 0, 0, 0.2292], ["O", "9b", 0.1661, 0.8339, 0.2927], ["O", "9b", 0.1766, 0.8234, 0.7982]]}}, "values": {"formation_energy_eV_per_atom": -2.613, "energy_above_hull_meV_per_atom": 31, "cohesive_energy_eV_per_atom": 5.92, "band_gap_eV": 3.0, "gap_is_direct": false, "least_direct_gap_eV": 3.17, "density_g_per_cm3": 7.97, "volume_Å3_per_atom": 13.53, "magnetic_order": "none", "formation_energy_with_spin_orbit_eV_per_atom": -2.55, "band_gap_with_spin_orbit_eV": 2.96, "least_direct_gap_with_spin_orbit_eV": 3.03, "dimensions_of_bonding": 3, "is_polar": true, "nearest_neighbours_Å": {"Ti–O": 1.89, "Zr–O": 2.01, "Pb–O": 2.44}, "neighbours": {"Pb1": "9 O (3 at 2.44 and 6 at 2.92 Å) [3 more O at 3.36 Å]", "Pb2": "9 O (3 at 2.48 and 6 at 2.91 Å) [3 more O at 3.34 Å]", "Zr": "6 O (3 at 2.01 and 3 at 2.21 Å) [ZrO₆ octahedron, angles 81 to 98°]", "Ti": "6 O (3 at 1.89 and 3 at 2.09 Å) [TiO₆ octahedron, uneven bonds, angles 80 to 99°]", "O1": "1 Ti at 1.89 Å, 1 Zr at 2.21 Å (Ti–O–Zr 167°) and 3 Pb (1 at 2.48 and 2 at 2.92 Å)", "O2": "1 Zr at 2.01 Å, 1 Ti at 2.09 Å (Zr–O–Ti 167°) and 3 Pb (1 at 2.44 and 2 at 2.91 Å)"}, "shortest_distances_of_other_pairs_Å": {"Pb–Ti": 3.27, "Pb–Zr": 3.31}, "lowest_mixture_of_other_formulas": [{"formula": "PbTiO3", "space_group": "P4mm", "share_of_atoms": 0.5, "formation_energy_eV_per_atom": -2.544, "structure_is_from": "the Materials Project"}, {"formula": "ZrO2", "space_group": "P2_1/c", "share_of_atoms": 0.3, "formation_energy_eV_per_atom": -3.742, "structure_is_from": "the Materials Project"}, {"formula": "PbO", "space_group": "P4/nmm", "share_of_atoms": 0.2, "formation_energy_eV_per_atom": -1.248, "structure_is_from": "the Materials Project"}], "energy_above_that_mixture_meV_per_atom": 31}, "notes_on_the_results": {"notes": ["Through its 9 O, Pb1 shares faces with 3 Zr and 1 Ti, edges with 6 Pb and 3 Ti, and corners with 6 Pb. Through its 9 O, Pb2 shares faces with 1 Zr and 3 Ti, edges with 6 Pb and 3 Zr, and corners with 6 Pb. Through its 6 O, Zr shares faces with 4 Pb, edges with 3 Pb, and corners with 6 Ti. Through its 6 O, Ti shares faces with 4 Pb, edges with 3 Pb, and corners with 6 Zr.", "Another structure of this formula, one from the Materials Project in space group P4mm, lies 10 meV per atom below the crystal. That structure has a formation energy of −2.623 eV per atom and 13.8 Å³ per atom, and is listed with 10 atoms in its primitive cell. On its own mesh of k-points, that structure's gap is 2.8 eV in r²SCAN.", "No moments survive from a start with parallel spins.", "The band gap is indirect, from the zone-boundary point k = (0, 0.5, 1) to Γ. The least direct gap lies at the zone-boundary point k = (0, 0.5, 1). Here k is in the reciprocal axes of the conventional cell."]}, "run_times": {"relaxation_and_ground_state": ["The learned potential PET-MAD, first guess at the structure, which DFT may not use (10 atoms): 13 s on 4 vCPUs (AMD EPYC).", "r²SCAN single point, 3 runs (10 atoms): from 6 s (50 k-points) to 10 s (7×7×7 k-mesh) on 4 vCPUs (AMD EPYC), summing to 23 s.", "r²SCAN relaxation (10 atoms, 4×4×4 k-mesh, 5 steps): 8 s on 4 vCPUs (AMD EPYC).", "r²SCAN single point with band energies, 3 runs (10 atoms, 4×4×4 k-mesh): from 6 s (bands at 10 k-points) to 10 s (bands at 61 k-points) on 4 vCPUs (AMD EPYC), summing to 25 s.", "r²SCAN+SOC single point with band energies (10 atoms, 50 k-points, bands at 9 k-points): 12 s on 4 vCPUs (AMD EPYC).", "Together these used 5.4 vCPU-minutes."]}}